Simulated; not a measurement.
{"property": "how strain changes a point defect's energies", "host": "C11b MoSi2", "formula": "MoSi2", "defect": "S on a site of Si", "symbol": "S_Si", "method": "Plane-wave PAW DFT, in a supercell of 108 sites with 6×6×4 k-points, Methfessel–Paxton smearing of 0.2 eV and the defect's own symmetry, at 0 K and without vibrations, dispersion or spin–orbit coupling. It started on that site and was rattled and relaxed, and no other site was searched. PBEsol relaxed the atoms to 0.005 eV/Å without strain, and to 0.01 at each strain of the series. r²SCAN and RPBE each moved the atoms again, without strain. Each method has its own lattice and elastic constants, and its cutoff's middle is 390 eV in PBEsol, 450 eV in r²SCAN and 390 eV in RPBE. Each relaxed cell was searched for lower electronic states of that symmetry. A strained one starts from the unstrained structure and magnetic order, so another form may come lower under strain. Dipoles come from the stress less the perfect supercell's, averaged over the defect's own symmetry.", "known_error": "On about 4×4×4 k-points the main method (PBEsol, or RPBE in Fe, Co and Ni) missed 63 measured volumes of solutes and vacancies in elemental metals by just over 25% of their mean size on average, with every clear sign right, which narrowly fails a mark that was set beforehand. It was worst in iron and for both vacancies that were checked, whose contractions came out about twice the measured ones. No compound was checked. The series' departures from straight lines depend on the k-mesh, and are unsure.", "definitions": "Strain and stress are positive in tension. The conventional cell's a lies along x and its b in the plane of x and y, and tensors are listed as xx, yy, zz, yz, xz and xy. The elastic dipole is minus the formation energy's slope in the strain, with the atoms' chemical potentials fixed. The relaxation volume is that energy's slope in the pressure, where 1 Å³ is 6.24 meV/GPa. It's the crystal's change of volume at a fixed number of sites. An atom's listed neighbours are only its nearest, and may leave out bonds that are over about a tenth longer. Under biaxial strain the crystal is a film on the named plane with a free face, and under uniaxial stress a bar along the named direction with free sides, both by linear elasticity.", "notes": ["In this host the slopes under biaxial strain or uniaxial stress may depend on the k-mesh. In three of eight repeats on a finer k-mesh in non-cubic metals, a single defect's slope under biaxial strain or uniaxial stress moved by 12 to 17%, while its volume held."], "host_crystal": {"space_group": "I4/mmm", "a_b_c_Å": {"PBEsol": [3.19, 3.19, 7.82], "r²SCAN": [3.202, 3.202, 7.818], "RPBE": [3.231, 3.231, 7.904]}, "volume_per_atom_Å3": {"PBEsol": 13.27, "r²SCAN": 13.36, "RPBE": 13.75}, "bulk_modulus_GPa": {"PBEsol": 219, "r²SCAN": 218, "RPBE": 198}, "elastic_constants_in_PBEsol_GPa": {"C11": 416, "C12": 121, "C13": 95, "C33": 523, "C44": 206, "C66": 201}}, "structure_in_PBEsol": {"point_group_within_0.04_Å": "4mm", "in_words": "One S has 5 Mo at 2.53 to 2.64 Å and 5 Si at 2.62 to 2.70 Å, and lies on a site of Si, which in the perfect crystal has 10 neighbours at a mean 2.61 Å.", "nearest_atoms_Å": ["S 0.00 0.00 0.00", "Mo -1.57 1.57 1.22", "Mo 1.57 -1.57 1.22", "Mo 1.57 1.57 1.22", "Mo -1.57 -1.57 1.22", "Si 0.00 0.00 2.62", "Mo 0.00 0.00 -2.64", "Si 1.63 -1.63 -1.40", "Si -1.63 1.63 -1.40", "Si -1.63 -1.63 -1.40", "Si 1.63 1.63 -1.40"]}, "Bader_charges_and_volumes_in_PBEsol": "S -0.82 e and 14.5 Å³; the perfect host's Mo +0.04 e and 14.7 Å³; the perfect host's Si -0.02 e and 12.6 Å³", "elastic_dipole_eV": {"PBEsol": [1.7, 1.7, -1.9, 0.0, 0.0, 0.0], "r²SCAN": [2.9, 2.9, -2.8, 0.0, 0.0, 0.0], "RPBE": [2.2, 2.2, -0.5, 0.0, 0.0, 0.0]}, "relaxation_volume_Å3": {"PBEsol": 0.5, "r²SCAN": 1.0, "RPBE": 1.1}, "slopes_of_the_formation_energy": {"meV_per_%_of_biaxial_strain": {"(0 0 1)": {"PBEsol": -41, "r²SCAN": -69, "RPBE": -46}}, "meV_per_%_of_strain_under_uniaxial_stress": {"[1 0 0]": {"PBEsol": -15, "r²SCAN": -26, "RPBE": -17}}}, "agreement_of_the_methods": "Each of the defect's volumes and slopes has 3 methods. Of the 3 that aren't close to zero, they agree on every sign, and their range is a median 41% of the largest size.", "series_in_PBEsol": {"hydrostatic_pressure": {"volume_change_%": [-1.5, 0.0, 1.5], "pressure_GPa": [3.39, 0.0, -3.16], "defect": {"change_in_formation_energy_meV": [9, 0, -12], "mean_distance_from_S_to_its_5_nearest_Mo_Å": [2.541, 2.554, 2.566]}}, "biaxial_strain_on_(0 0 1)": {"strain_%": [-2.0, -1.0, 0.0, 1.0, 2.0], "stress_GPa": [-10.84, -5.22, 0.0, 4.82, 9.27], "volume_change_per_unit_strain": 1.64, "defect": {"change_in_formation_energy_meV": [66, 38, 0, -46, -101], "mean_distance_from_S_to_its_5_nearest_Mo_Å": [2.534, 2.544, 2.554, 2.563, 2.573]}}, "uniaxial_stress_along_[1 0 0]": {"strain_%": [-1.0, 0.0, 1.0], "stress_GPa": [-3.78, 0.0, 3.65], "volume_change_per_unit_strain": 0.61, "defect": {"change_in_formation_energy_meV": [9, 0, -21], "mean_distance_from_S_to_its_5_nearest_Mo_Å": [2.55, 2.554, 2.557]}}}, "run_times": ["PBEsol relaxation, in the DFT code (108 atoms): 33 s on 32 vCPUs (Intel Xeon).", "PBEsol relaxation and search for lower states of the perfect supercell, in the DFT code (108 atoms): 67 s on 32 vCPUs (AMD EPYC).", "PBEsol relaxation and search for lower states, in the DFT code (108 atoms): 286 s on 32 vCPUs (Intel Xeon).", "PBEsol relaxations and searches for lower states under strain of the perfect supercell, in the DFT code, 3 runs (108 atoms): 133 to 243 s each on 32 vCPUs (AMD EPYC).", "PBEsol relaxations and searches for lower states under strain, in the DFT code, 3 runs (108 atoms): 267 to 1,106 s each on 32 vCPUs (AMD EPYC, Intel Xeon).", "r²SCAN relaxation and search for lower states of the perfect supercell, in the DFT code (108 atoms): 162 s on 32 vCPUs (AMD EPYC).", "r²SCAN relaxation and search for lower states, in the DFT code (108 atoms): 554 s on 32 vCPUs (Intel Xeon).", "RPBE relaxation and search for lower states of the perfect supercell, in the DFT code (108 atoms): 75 s on 32 vCPUs (AMD EPYC).", "RPBE relaxation and search for lower states, in the DFT code (108 atoms): 173 s on 32 vCPUs (AMD EPYC)."]}